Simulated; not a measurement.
{"formula": "C28H32NiP2S2", "space_group": "P-1", "property": "relaxed structure and formation energy", "method": {"name": "r²SCAN+rVV10", "program": "dft", "known_error": "On molecular and organic crystals with hydrogen in our tests, none with a Hubbard U, it put 14 formation energies 0.1 eV per atom below their measured enthalpies, and made volumes 5% too small, on average. Its competing phases and elements may have used any of our builds. Put on one zero, their energies agreed within 0.13 meV per atom in nine of ten, but about one magnetic run in fifty ended in another state."}, "notes": ["The hull is built from a list of measured and predicted phases of these elements, in the same method. Most of those were relaxed by a learned potential and then loosely by DFT, which in a few left the potential's cell as it was.", "In our tests the cohesive energies of 22 transition metals missed by 0.4 eV per atom on average, and a compound carries its elements' errors in proportion.", "The formation energy leaves out zero-point energy, which matters with so much hydrogen.", "The cohesive energy is relative to free atoms, and not to free molecules.", "An organic compound can lie far above the hull and still keep, since its bonds change only over high barriers.", "The groups are judged by their atoms' distances, and leave out bonds to metals.", "A label such as C1 counts that element's sites, in the structure's order.", "Our list of phases has no other structure of this formula, so none was compared.", "In a crystal of molecules, the gap in r²SCAN+rVV10 was typically 35 to 45% narrower than by G₀W₀ in our tests."], "structure": {"cell": {"a": 7.936, "b": 8.811, "c": 9.91, "alpha": 89.91, "beta": 110.73, "gamma": 101.73}, "sites": [["Ni", "1a", 0, 0, 0], ["C", "2i", 0.051, 0.0847, 0.6693], ["C", "2i", 0.0606, 0.689, 0.6652], ["C", "2i", 0.1048, 0.7693, 0.7996], ["C", "2i", 0.1787, 0.7789, 0.2314], ["C", "2i", 0.1927, 0.6271, 0.2061], ["C", "2i", 0.198, 0.6713, 0.6141], ["C", "2i", 0.2181, 0.3343, 0.882], ["C", "2i", 0.2914, 0.8266, 0.8839], ["C", "2i", 0.3376, 0.8889, 0.3112], ["C", "2i", 0.3626, 0.5854, 0.2638], ["C", "2i", 0.3827, 0.7332, 0.6962], ["C", "2i", 0.4279, 0.8095, 0.8312], ["C", "2i", 0.4808, 0.3057, 0.6537], ["C", "2i", 0.4933, 0.1533, 0.6311], ["P", "2i", 0.038, 0.1574, 0.8362], ["H", "2i", 0.0397, 0.176, 0.5942], ["H", "2i", 0.0606, 0.016, 0.3793], ["H", "2i", 0.0837, 0.3561, 0.3998], ["H", "2i", 0.0723, 0.5398, 0.1428], ["H", "2i", 0.1816, 0.0494, 0.6925], ["H", "2i", 0.1608, 0.6127, 0.508], ["H", "2i", 0.1883, 0.4104, 0.7932], ["H", "2i", 0.2292, 0.3959, 0.9809], ["H", "2i", 0.3279, 0.8851, 0.9899], ["H", "2i", 0.3493, 0.3028, 0.8971], ["H", "2i", 0.329, 1.0085, 0.327], ["H", "2i", 0.3712, 0.4669, 0.2441], ["H", "2i", 0.3492, 0.3398, 0.6089], ["H", "2i", 0.3722, 0.066, 0.5693], ["H", "2i", 0.4281, 0.1423, 0.1044], ["H", "2i", 0.4897, 0.7235, 0.6547], ["S", "2i", 0.0772, 0.2087, 0.1459]], "relaxed_in": "r²SCAN+rVV10", "before_relaxation": {"source": "a measured one from the Crystallography Open Database", "space_group": "P-1", "cell": {"a": 8.085, "b": 8.907, "c": 10.007, "alpha": 90.4, "beta": 110.57, "gamma": 101.01}, "sites": [["Ni", "1a", 0, 0, 0], ["C", "2i", 0.0457, 0.0839, 0.6702], ["C", "2i", 0.0633, 0.6913, 0.6673], ["C", "2i", 0.103, 0.7704, 0.8002], ["C", "2i", 0.1814, 0.779, 0.2319], ["C", "2i", 0.1949, 0.6281, 0.2098], ["C", "2i", 0.1999, 0.6738, 0.6191], ["C", "2i", 0.2078, 0.3294, 0.8815], ["C", "2i", 0.284, 0.8268, 0.8846], ["C", "2i", 0.336, 0.8865, 0.3086], ["C", "2i", 0.3606, 0.5857, 0.2669], ["C", "2i", 0.3788, 0.7346, 0.7016], ["C", "2i", 0.4195, 0.81, 0.8341], ["C", "2i", 0.486, 0.3077, 0.6539], ["C", "2i", 0.498, 0.1562, 0.6343], ["P", "2i", 0.0315, 0.1562, 0.8351], ["H", "2i", 0.0326, 0.162, 0.6037], ["H", "2i", 0.0489, 0.0048, 0.3707], ["H", "2i", 0.0562, 0.3499, 0.389], ["H", "2i", 0.0927, 0.5557, 0.1567], ["H", "2i", 0.1607, 0.0565, 0.6903], ["H", "2i", 0.1715, 0.621, 0.5308], ["H", "2i", 0.1825, 0.3952, 0.8044], ["H", "2i", 0.2117, 0.3819, 0.9669], ["H", "2i", 0.3139, 0.8756, 0.9749], ["H", "2i", 0.3223, 0.3023, 0.8975], ["H", "2i", 0.3285, 0.9881, 0.3218], ["H", "2i", 0.3688, 0.4846, 0.2519], ["H", "2i", 0.3757, 0.3373, 0.614], ["H", "2i", 0.3951, 0.0834, 0.583], ["H", "2i", 0.4606, 0.1499, 0.1099], ["H", "2i", 0.4703, 0.7248, 0.6682], ["S", "2i", 0.078, 0.2086, 0.1465]]}}, "values": {"formation_energy_eV_per_atom": -0.057, "energy_above_hull_meV_per_atom": 132, "cohesive_energy_eV_per_atom": 4.81, "band_gap_eV": 2.07, "gap_is_direct": true, "least_direct_gap_eV": 2.07, "density_g_per_cm3": 1.45, "volume_Å3_per_atom": 9.73, "magnetic_order": "none", "covalent_groups_of_non_metals_per_formula_unit": {"C8H11P": 2, "C6H5S": 2}, "dimensions_of_bonding": 0, "is_polar": false, "nearest_neighbours_Å": {"C–H": 1.08, "C–C": 1.39, "C–S": 1.76, "C–P": 1.82, "Ni–S": 2.18}, "neighbours": {"Ni": "2 S at 2.18 Å and 2 P at 2.20 Å [NiS₂P₂ square, angles 86 to 94°]", "C1 and C7": "3 H at 1.09 Å and 1 P at 1.82 Å", "C2, C5, C6, C8, C9, C10, C11, C12, C13 and C14": "1 H at 1.08 to 1.09 Å and 2 C at 1.39 to 1.40 Å (C–C–C 119 to 121°)", "C3": "2 C at 1.40 Å (119° apart) and 1 S at 1.76 Å", "C4": "2 C at 1.40 Å (119° apart) and 1 P at 1.82 Å", "P": "3 C at 1.82 Å and 1 Ni at 2.20 Å", "H1, H2, H3, H4, H5, H6, H7, H8, H9, H10, H11, H12, H13, H14, H15 and H16": "1 C at 1.08 to 1.09 Å", "S": "1 C at 1.76 Å and 1 Ni at 2.18 Å (C–S–Ni 111°)"}, "lowest_mixture_of_other_formulas": [{"formula": "CH4", "space_group": "I-43m", "share_of_atoms": 0.615, "formation_energy_eV_per_atom": -0.258, "structure_is_from": "the Materials Project"}, {"formula": "C", "share_of_atoms": 0.308}, {"formula": "NiPS3", "space_group": "C2/m", "share_of_atoms": 0.032, "formation_energy_eV_per_atom": -0.428, "structure_is_from": "the Materials Project"}, {"formula": "NiP2", "space_group": "Pnnm", "share_of_atoms": 0.027, "formation_energy_eV_per_atom": -0.453, "structure_is_by_analogy": true}, {"formula": "P4S7", "space_group": "P2_1/c", "share_of_atoms": 0.018, "formation_energy_eV_per_atom": -0.223, "structure_is_from": "the Materials Project"}], "energy_above_that_mixture_meV_per_atom": 132}, "measured": ["Measured at 150 K: a = 8.085 Å, b = 8.907 Å, c = 10.007 Å, α = 90.40°, β = 110.57° and γ = 101.01° (Ananikov et al., Organometallics, 2010; COD 4066256). The relaxed volume is 4.2% smaller. In the measured cell, the relaxed fractional coordinates put every atom but H within 0.09 Å of its measured place, and every H within 0.25 Å. A measured place of H is often rough, above all where it was found with X-rays, which hardly see H and put it too near the atom that it is bonded to."], "notes_on_the_results": {"notes": ["DFT reaches this structure both by itself and after a learned potential has taken the relaxation's first steps. No distortion of lower symmetry was looked for, except any that an order of spins or orbitals brings, so the crystal may be unstable against one.", "The strongest bonds, judged by their lengths, form separate NiC₂₈P₂H₃₂S₂ groups, and the shortest contact between those is H–H at 2.24 Å. Between atoms other than H it is C–C at 3.43 Å.", "The formation energy is relative to ferromagnetic fcc Ni, graphite, black P (measured enthalpies usually start from red P or else from white P, which lies higher), H₂ molecules and orthorhombic S₈.", "No moments survive from a start with parallel spins.", "The band gap is direct, at Γ. The valence bands are as high at the zone-boundary point k = (0.5, 0, 0), to within 0.01 eV. Here k is in the reciprocal axes of the conventional cell."]}, "run_times": {"relaxation_and_ground_state": ["The learned potential PET-OMat, first guess at the structure, which DFT may not use (65 atoms): 28 s on 4 vCPUs (Intel Xeon).", "r²SCAN+rVV10 single point, 2 runs (65 atoms, 18 k-points, spin-polarised): 10 to 13 s each on 16 vCPUs.", "r²SCAN+rVV10 relaxation, 4 runs (65 atoms): from 14 s (12 k-points, 9 steps) to 30 s (18 k-points, 12 steps) on 16 vCPUs, summing to 78 s.", "r²SCAN+rVV10 single point with band energies, 2 runs (65 atoms, 18 k-points): 16 s (bands at 77 k-points) and 16 s (bands at 56 k-points) on 16 vCPUs (AMD EPYC).", "Together these used 37 vCPU-minutes."]}}